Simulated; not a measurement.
{"formula": "Dy3Pt2Ga9", "space_group": "Immm", "property": "electric field gradients and quadrupole couplings", "method": {"name": "r²SCAN", "program": "our DFT code", "known_error": "These runs use's own PAW data, which differ from the ground state's."}, "notes": ["The gradients are for atoms at rest. Vzz is the tensor's principal value of largest size. A coupling is the size of eQVzz/h, for the isotope's tabulated quadrupole moment Q (Stone, IAEA, INDC(NDS)-0833, 2021). A site's number counts its element's sites in the structure's order.", "Spin–orbit coupling is left out, which can move the gradients at and beside Pt. In our tests it moved some heavy elements' by next to nothing, and Bi's in Bi₂Se₃ by over half.", "We haven't compared a gradient at Pt with measurement, so the known error doesn't cover it.", "In our tests on five metals of lanthanides with 4f in the core, each relaxed in both codes, our DFT code's and VASP's gradients at atoms other than the lanthanide and Pt differed by up to a quarter, and small ones and their asymmetries by more.", "Any hyperfine field from the 4f moments of Dy is left out.", "The remaining notes are on the crystal's structure and ground state.", "Dy is calculated as trivalent, with its 4f electrons held in the core, so their moment and levels are left out. Its PAW file is pslibrary's, regenerated with an added f projector that was set by agreement with VASP.", "The ground state's values with spin–orbit coupling are our DFT code's without it, plus the changes that VASP finds in r²SCAN, since our DFT code can't add it with our PAW files that hold 4f electrons in the core."], "caution": "Some of these results are doubtful; see the notes after them.", "values": {"sites": {"Dy1": {"Vzz_1e21_V_per_m2": null}, "Dy2": {"Vzz_1e21_V_per_m2": null}, "Pt": {"Vzz_1e21_V_per_m2": -1.12, "asymmetry": 0.46, "Vzz_axis": "along c"}, "Ga1": {"Vzz_1e21_V_per_m2": -7.66, "asymmetry": 0.63, "isotope": "69Ga", "quadrupole_coupling_size_MHz": 31.7, "highest_NQR_line_MHz": 16.8}, "Ga2": {"Vzz_1e21_V_per_m2": 4.71, "asymmetry": 0.21, "isotope": "69Ga", "quadrupole_coupling_size_MHz": 19.5, "highest_NQR_line_MHz": 9.81}, "Ga3": {"Vzz_1e21_V_per_m2": -4.22, "asymmetry": 0.6, "isotope": "69Ga", "quadrupole_coupling_size_MHz": 17.4, "highest_NQR_line_MHz": 9.23}}}, "structure": {"cell": {"a": 4.176, "b": 9.956, "c": 12.224}, "sites": [["Dy", "2a", 0, 0, 0], ["Dy", "4i", 0, 0, 0.3233], ["Pt", "4h", 0, 0.2273, 0.5], ["Ga", "2d", 0.5, 0, 0.5], ["Ga", "8l", 0, 0.2795, 0.1297], ["Ga", "8l", 0, 0.3751, 0.3315]], "relaxed_in": "r²SCAN", "starting_structure": "a calculated one from the Materials Project"}, "ground_state": {"method": "r²SCAN", "program": "our DFT code", "energy_above_hull_meV_per_atom": 13, "magnetic_order_without_4f_moments": "none"}, "notes_on_the_results": {"notes": ["In 10²¹ V/m², Vzz comes out as −1.85 (asymmetry 0.36) at Dy1 and −8.09 (asymmetry 0.75) at Dy2. That isn't given as a value, since the 4f electrons are frozen as a round shell, which leaves out their own gradient.", "At Pt, a coarser mesh of k-points changes the gradient by 7%.", "By Löwdin's projections in our DFT code, Pt's d orbitals hold 8.97 electrons, and dxy + dx²−y² − (dxz + dyz)/2 − dz² is +0.08, with z along the axis of Vzz. These counts move charge from anions to cations, so they compare only between sites with like neighbours, and to about 0.03 electron. A positive imbalance makes Vzz more positive, but uneven p orbitals, which aren't counted, often outweigh it.", "The gradient at Pt is what is left of large parts that cancel.", "At Ga1, Ga2 and Ga3, a coarser mesh of k-points may change the gradient by up to a quarter, or by 0.04 × 10²¹ V/m² where it is small."]}, "run_times": {"this_property": ["Our DFT code, r²SCAN single point with electric field gradients (14 atoms, 768 k-points): 46 s on 4 vCPUs (Intel Xeon).", "Our DFT code, r²SCAN single point with electric field gradients on a coarser k-mesh as a check (14 atoms, 375 k-points): 65 s on 4 vCPUs (Intel Xeon).", "Our DFT code, r²SCAN single point (14 atoms, 375 k-points): 29 s on 16 vCPUs (AMD EPYC).", "Together these used 15 vCPU-minutes."]}}